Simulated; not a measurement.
{"formula": "MnZrO4", "space_group": "P2/c", "property": "infrared spectrum", "method": {"name": "r²SCAN+U (U = 1.7 eV on Mn), from the harmonic vibrations at Γ and the Born charges, with those charges from Berry phases, and with the electronic permittivity in HSE06", "program": "dft", "known_error": "In our tests of r²SCAN on 200 measured infrared and Raman lines of 41 crystals, half of the frequencies were within 1.6% and nine in ten within 7%, soft ones worst, but no intensity was compared with a measurement; none of those tests was on a magnet."}, "notes": ["In our tests HSE06's electronic permittivity was 5% below the measured one in MnO, and 7 to 25% below PBEsol+U's in four oxides.", "By symmetry, the optical modes are 8Ag + 10Bg, seen in Raman spectra alone; and 7Au + 8Bu, seen in infrared spectra alone.", "Only a few kinds of bond are examined in naming a mode's motion, so it may also stretch others.", "The lines are at their harmonic, transverse frequencies. Stability away from Γ wasn't calculated. Intensities are areas, averaged over directions and for a mole of the formula as it's written. A relative one has the largest as 100, and is null where symmetry forbids the line. Brackets give the direction of the field that is absorbed. Only the main shares of the kinetic energy are given.", "The remaining notes are on the crystal's structure and ground state.", "In our tests on oxides, the gap in r²SCAN with a U missed measured ones by 0.5 eV on average, and was about as often too wide as too narrow.", "r²SCAN+U can choose the wrong magnetic order, or give one to a crystal that really has none."], "caution": "Some of these results are doubtful; see the notes after them.", "structure": {"cell": {"a": 4.779, "b": 5.204, "c": 5.04, "beta": 98.84}, "sites": [["Mn", "2e", 0, 0.1634, 0.25], ["Zr", "2f", 0.5, 0.719, 0.25], ["O", "4g", 0.2313, 0.0794, 0.9832], ["O", "4g", 0.2571, 0.4055, 0.402]], "relaxed_in": "r²SCAN+U (U = 1.7 eV on Mn)", "starting_structure": "a calculated one from the Alexandria database"}, "values": {"infrared_active_lines": 15, "strongest_line_cm-1": 492, "its_intensity_km_per_mol": 1609, "total_intensity_km_per_mol": 7719, "highest_polar_longitudinal_frequency_cm-1": 780, "lines": [{"frequency_cm-1": 118, "symmetry": "Bu (⊥ b)", "relative_intensity": 9, "raman_active": false, "kinetic_energy": "O 73%, Zr 22%"}, {"frequency_cm-1": 126, "symmetry": "Bg", "relative_intensity": null, "raman_active": true, "kinetic_energy": "Zr 69%, O 26%"}, {"frequency_cm-1": 175, "symmetry": "Bg", "relative_intensity": null, "raman_active": true, "kinetic_energy": "Zr 85%"}, {"frequency_cm-1": 181, "symmetry": "Ag", "relative_intensity": null, "raman_active": true, "kinetic_energy": "Zr 72%"}, {"frequency_cm-1": 214, "symmetry": "Au (∥ b)", "relative_intensity": 19, "raman_active": false, "kinetic_energy": "Zr 51%, O 28%, Mn 21%"}, {"frequency_cm-1": 214, "symmetry": "Bu (⊥ b)", "relative_intensity": 31, "raman_active": false, "kinetic_energy": "O 54%, Zr 37%"}, {"frequency_cm-1": 261, "symmetry": "Bg", "relative_intensity": null, "raman_active": true, "kinetic_energy": "O 62%, Mn 19%, Zr 18%"}, {"frequency_cm-1": 271, "symmetry": "Ag", "relative_intensity": null, "raman_active": true, "kinetic_energy": "O 83%, Zr 16%"}, {"frequency_cm-1": 274, "symmetry": "Bu (⊥ b)", "relative_intensity": 0, "raman_active": false, "kinetic_energy": "O 49%, Mn 37%"}, {"frequency_cm-1": 294, "symmetry": "Bg", "relative_intensity": null, "raman_active": true, "kinetic_energy": "Mn 81%, O 19%"}, {"frequency_cm-1": 319, "symmetry": "Au (∥ b)", "relative_intensity": 1, "raman_active": false, "kinetic_energy": "O 92%"}, {"frequency_cm-1": 336, "symmetry": "Ag", "relative_intensity": null, "raman_active": true, "kinetic_energy": "Mn 55%, O 39%"}, {"frequency_cm-1": 343, "symmetry": "Ag", "relative_intensity": null, "raman_active": true, "kinetic_energy": "O 94%"}, {"frequency_cm-1": 358, "symmetry": "Au (∥ b)", "relative_intensity": 0, "raman_active": false, "kinetic_energy": "O 90%"}, {"frequency_cm-1": 362, "symmetry": "Bg", "relative_intensity": null, "raman_active": true, "kinetic_energy": "O 87%"}, {"frequency_cm-1": 391, "symmetry": "Bu (⊥ b)", "relative_intensity": 60, "raman_active": false, "kinetic_energy": "O 64%, Zr 30%"}, {"frequency_cm-1": 428, "symmetry": "Bu (⊥ b)", "relative_intensity": 96, "raman_active": false, "kinetic_energy": "O 57%, Mn 39%", "motion": "stretches Mn–O"}, {"frequency_cm-1": 435, "symmetry": "Bg", "relative_intensity": null, "raman_active": true, "kinetic_energy": "Mn 64%, Zr 22%"}, {"frequency_cm-1": 483, "symmetry": "Bg", "relative_intensity": null, "raman_active": true, "kinetic_energy": "O 98%", "motion": "stretches Mn–O"}, {"frequency_cm-1": 492, "symmetry": "Au (∥ b)", "relative_intensity": 100, "raman_active": false, "kinetic_energy": "O 62%, Mn 37%", "motion": "stretches Mn–O"}, {"frequency_cm-1": 495, "symmetry": "Ag", "relative_intensity": null, "raman_active": true, "kinetic_energy": "O 85%", "motion": "stretches Mn–O"}, {"frequency_cm-1": 505, "symmetry": "Bu (⊥ b)", "relative_intensity": 60, "raman_active": false, "kinetic_energy": "O 72%, Mn 28%", "motion": "stretches Mn–O"}, {"frequency_cm-1": 522, "symmetry": "Bu (⊥ b)", "relative_intensity": 45, "raman_active": false, "kinetic_energy": "O 96%", "motion": "stretches Mn–O"}, {"frequency_cm-1": 541, "symmetry": "Bg", "relative_intensity": null, "raman_active": true, "kinetic_energy": "O 95%"}, {"frequency_cm-1": 568, "symmetry": "Ag", "relative_intensity": null, "raman_active": true, "kinetic_energy": "O 93%"}, {"frequency_cm-1": 571, "symmetry": "Bu (⊥ b)", "relative_intensity": 49, "raman_active": false, "kinetic_energy": "O 74%, Mn 24%", "motion": "stretches Mn–O"}, {"frequency_cm-1": 597, "symmetry": "Au (∥ b)", "relative_intensity": 1, "raman_active": false, "kinetic_energy": "O 98%", "motion": "stretches Mn–O"}, {"frequency_cm-1": 636, "symmetry": "Ag", "relative_intensity": null, "raman_active": true, "kinetic_energy": "O 94%", "motion": "stretches Mn–O"}, {"frequency_cm-1": 644, "symmetry": "Bg", "relative_intensity": null, "raman_active": true, "kinetic_energy": "O 91%", "motion": "stretches Mn–O"}, {"frequency_cm-1": 645, "symmetry": "Au (∥ b)", "relative_intensity": 7, "raman_active": false, "kinetic_energy": "O 99%", "motion": "stretches Mn–O"}, {"frequency_cm-1": 666, "symmetry": "Bg", "relative_intensity": null, "raman_active": true, "kinetic_energy": "O 98%", "motion": "stretches Mn–O"}, {"frequency_cm-1": 685, "symmetry": "Au (∥ b)", "relative_intensity": 0, "raman_active": false, "kinetic_energy": "O 100%"}, {"frequency_cm-1": 749, "symmetry": "Ag", "relative_intensity": null, "raman_active": true, "kinetic_energy": "O 97%", "motion": "stretches Mn–O"}]}, "ground_state": {"method": "r²SCAN+U", "program": "dft", "energy_above_hull_meV_per_atom": 44, "magnetic_order": "antiferromagnetic"}, "notes_on_the_results": {"notes": ["The second strongest line, at 428 cm⁻¹, is 96% as strong as the strongest, so a small error could make them change places.", "The Born charges, as means over directions and each element's atoms, are 4.28 for Mn, 5.86 for Zr and −2.54 for O. A line's dipole needn't follow from the mean Born charges, since their principal values run from −4.29 to −1.08 for O."]}, "run_times": {"this_property": ["r²SCAN+U finite-difference Γ-point phonons with their ground state (24 atoms, 75 k-points, spin-polarised): 12 min on 16 vCPUs (Intel Xeon).", "r²SCAN+U single point with Berry-phase polarisation, 19 runs (24 atoms, 96 k-points, spin-polarised): 22 s to 2.0 min each on 16 vCPUs (Intel Xeon), summing to 19 min.", "HSE06 single point (24 atoms, 24 k-points, spin-polarised): 22 s on 16 vCPUs (AMD EPYC).", "HSE06 DFPT permittivity and Born charges with their ground state (24 atoms, 24 k-points, further k-points of its own for the field's response, spin-polarised): 3.4 min on 32 vCPUs (AMD EPYC).", "Together these used 10 vCPU-hours."]}}